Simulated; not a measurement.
{"formula": "NiCO3", "space_group": "Pna2_1", "property": "relaxed structure and formation energy", "method": {"name": "r²SCAN+U (U = 2.4 eV on Ni)", "program": "dft", "known_error": "On oxides and halides with a U in our tests, it missed measured formation enthalpies by 0.03 eV per atom and volumes by 1% on average. Its competing phases and elements may have used any of our builds. Put on one zero, their energies agreed within 0.13 meV per atom in nine of ten, but about one magnetic run in fifty ended in another state."}, "notes": ["A learned potential took the relaxation's first steps, and DFT finished it. No distortion of lower symmetry was looked for, except any that an order of spins or orbitals brings, so the crystal may be unstable against one.", "The hull is built from a list of measured and predicted phases of these elements, in the same method. Most of those were relaxed by a learned potential and then loosely by DFT, which in a few left the potential's cell as it was.", "The energies of the metals with a U, and of O₂, F₂ and Cl₂, each have a shift that is fitted to measured formation enthalpies.", "A label such as O1 counts that element's sites, in the structure's order.", "The formation energy is relative to Ni's fitted energy, graphite and O₂'s fitted energy.", "Its gap is called direct or indirect in the zone of the magnetic cell, which is twice as large as the crystal's primitive cell and folds its bands.", "In our tests on oxides of divalent Mn or Ni, the gap in r²SCAN with a U was mostly too narrow, by up to 1.8 eV.", "r²SCAN+U can choose the wrong magnetic order, or give one to a crystal that really has none."], "values": {"formation_energy_eV_per_atom": -1.382, "energy_above_hull_meV_per_atom": 125, "band_gap_eV": 3.7, "gap_is_direct": false, "least_direct_gap_eV": 3.72, "density_g_per_cm3": 3.94, "volume_Å3_per_atom": 10.0, "magnetic_order": "antiferromagnetic", "kind_of_order_is_decided_in_this_method": true, "net_moment_μB_per_formula_unit": 0.0, "dimensions_of_bonding": 3, "is_polar": true, "nearest_neighbours_Å": {"C–O": 1.28, "Ni–O": 2.02}, "neighbours": {"Ni": "6 O at 2.02 to 2.25 Å [NiO₆ octahedron, uneven bonds, angles 61 to 112°]", "C": "3 O (2 at 1.28 and 1 at 1.30 Å)", "O1": "1 C at 1.28 Å and 2 Ni at 2.07 and 2.25 Å", "O2": "1 C at 1.28 Å and 2 Ni at 2.02 and 2.06 Å", "O3": "1 C at 1.30 Å and 2 Ni at 2.08 and 2.09 Å"}, "shortest_distances_of_other_pairs_Å": {"Ni–C": 2.47, "Ni–Ni": 3.12}, "lowest_mixture_of_other_formulas": [{"formula": "CO2", "space_group": "Pa-3", "share_of_atoms": 0.6, "formation_energy_eV_per_atom": -1.463, "structure_is_from": "the Materials Project"}, {"formula": "NiO", "space_group": "Fm-3m", "share_of_atoms": 0.4, "formation_energy_eV_per_atom": -1.234, "structure_is_from": "the Materials Project"}], "energy_above_that_mixture_meV_per_atom": -10}, "measured": ["Measured on NiCO3 (gaspeite, R-3c): density 4.388 g/cm³.", "Measured on NiCO3 (calcite type, R-3c): density 4.3886 g/cm³ (299 K, X-ray).", "Measured on NiCO3 (R-3c): formation enthalpy -694.5 kJ/mol (298.15 K).", "Measured on NiCO3 (R-3c): formation enthalpy -664 kJ/mol (298 K).", "Measured on NiCO3 (R-3c): volume 9.05 Å³/atom (diffraction)."], "structure": {"cell": {"a": 6.095, "b": 4.194, "c": 7.822}, "sites": [["Ni", "4a", 0.0494, 0.1728, 0], ["C", "4a", 0.1916, 0.5959, 0.1892], ["O", "4a", 0.0758, 0.6943, 0.0627], ["O", "4a", 0.2047, 0.7458, 0.3312], ["O", "4a", 0.2105, 0.8237, 0.6718]], "relaxed_in": "r²SCAN+U (U = 2.4 eV on Ni)", "before_relaxation": {"source": "a calculated one from the Alexandria database", "space_group": "Pna2_1", "cell": {"a": 6.172, "b": 4.25, "c": 7.906}, "sites": [["Ni", "4a", 0.0484, 0.1712, 0], ["C", "4a", 0.1909, 0.5956, 0.1894], ["O", "4a", 0.0756, 0.6967, 0.064], ["O", "4a", 0.2049, 0.7417, 0.3323], ["O", "4a", 0.2123, 0.8238, 0.6705]]}}, "notes_on_the_results": {"notes": ["Through its 6 O, Ni shares edges with 2 Ni and 1 C, and corners with 2 Ni (Ni–O–Ni 152°) and 4 C. Through its 3 O, C shares an edge with 1 Ni, and corners with 4 Ni.", "The crystal lies 125 meV per atom above another structure of this formula, a measured one (COD 9007712) in space group R-3c. That structure has a formation energy of −1.506 eV per atom and 9.0 Å³ per atom, and is listed with 10 atoms in its primitive cell. On its own mesh of k-points, that structure's gap is 4.1 eV in r²SCAN+U (a full calculation may find another magnetic order, and a gap that differs by about 1 eV).", "Occupations of the d shells' natural orbitals, out of 1 for each spin, with U = 2.4 eV on Ni: Ni, majority 1.00 × 4, 0.99 and minority 1.00 × 3, 0.13, 0.12."]}, "run_times": {"relaxation_and_ground_state": ["The learned potential PET-OMat, first guess at the structure, which DFT may not use (20 atoms): 13 s on 4 vCPUs (AMD EPYC).", "r²SCAN+U single point, 10 runs (20 atoms): from 14 s (54 k-points, light settings) to 42 s (54 k-points, spin-polarised, light settings) on 4 vCPUs (Intel Xeon), summing to 4.5 min.", "r²SCAN+U single point, 14 runs (spin-polarised): from 9 s (40 atoms, 24 k-points, light settings) to 61 s (20 atoms, 192 k-points) on 16 vCPUs, summing to 4.9 min.", "r²SCAN+U relaxation (20 atoms, 54 k-points, spin-polarised, 6 steps): 18 s on 16 vCPUs (Intel Xeon).", "r²SCAN+U single point with band energies, 2 runs (40 atoms, 96 k-points, spin-polarised): 64 s (bands at 71 k-points) and 66 s (bands at 32 k-points) on 16 vCPUs.", "Together these used 2.3 vCPU-hours."]}}